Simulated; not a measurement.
{"series": "Core levels of the products of the adsorption of SiMe3Cl on bare Al₂O₃", "what_changes": "its form and face", "about": "These values are gathered from the members' own records, and the series may have further members that aren't given here. A pair of members is compared in the methods that have both. The methods disagree on it if two put it in opposite orders, each by more than any stated margin, and it's otherwise too close to tell if one is within that margin. Signs are counted likewise. A percentage is null where the mean size is within the margin. Agreement between methods doesn't show that they're right.", "quantities": [{"quantity": "Si 2p3/2 binding energy from the clean face's vacuum level, in eV", "methods_and_checks": ["Plane-wave PAW DFT in VASP 6.6.1, as the difference of total energies with and without a core hole, corrected on a surface for the hole's periodic images. Each functional takes the same structure, which r²SCAN+rVV10 in our DFT code relaxed, mostly from a learned potential's proposal. Each element's binding energies are tied to one measured line, so the functionals' agreement on their size shows little, and it's their changes between members that test them. The runs have a frozen core, and on our test molecules r²SCAN's 2p shifts of Al, Si, P and S were on average 6 to 7% larger than all-electron PySCF's, by up to 0.6 eV, and some metals' were off by as large a share or more. A small shift whose initial- and final-state parts nearly cancel can be off by a larger one. A member with unlike atoms of an element gives the sort that its note names. Unless the quantity names an element, that atom can be of another element from one member to the next, as the one that binds comes first. Outside metals each face has its own zero, its vacuum level, so a change of binding energy between faces includes that of their potentials, and spectra wouldn't show it as it stands. Members can differ in their site and coverage, and their own records have the known errors."], "members": [{"member": "bare α-Al₂O₃(1-102)", "note": "2p3/2 of Si in C3H9Si, bonded to 3 C, and to O of the surface; its sort is unchecked against measurements", "r²SCAN": 106.45, "HSE06": 106.44, "PBEsol": 106.39}, {"member": "bare amorphous Al₂O₃", "note": "2p3/2 of Si in C3H9Si, bonded to 3 C, and to O of the surface; its sort is unchecked against measurements", "r²SCAN": 106.65, "HSE06": 106.68, "PBEsol": 106.58}], "agreement": {"margin": 0.1, "all methods": {"on_each_member's_sign": {"agree": 2, "disagree": 0}, "on_each_pair's_order": {"agree": 1, "disagree": 0}}, "HSE06 against r²SCAN": {"on_each_member's_sign": {"agree": 2, "disagree": 0}, "on_each_pair's_order": {"agree": 1, "disagree": 0}, "mean_difference": 0.01, "mean_absolute_difference_as_percent_of_the_mean_size": 0.0, "mean_absolute_difference_in_changes_between_members_as_percent_of_their_mean_size": 20.0}, "PBEsol against r²SCAN": {"on_each_member's_sign": {"agree": 2, "disagree": 0}, "on_each_pair's_order": {"agree": 1, "disagree": 0}, "mean_difference": -0.065, "mean_absolute_difference_as_percent_of_the_mean_size": 0.1, "mean_absolute_difference_in_changes_between_members_as_percent_of_their_mean_size": 5.0}}}, {"quantity": "shift from free SiMe3Cl's Si bonded to 3 C and Cl, in eV", "methods_and_checks": ["Plane-wave PAW DFT in VASP 6.6.1, as the difference of total energies with and without a core hole, corrected on a surface for the hole's periodic images. Each functional takes the same structure, which r²SCAN+rVV10 in our DFT code relaxed, mostly from a learned potential's proposal. Each element's binding energies are tied to one measured line, so the functionals' agreement on their size shows little, and it's their changes between members that test them. The runs have a frozen core, and on our test molecules r²SCAN's 2p shifts of Al, Si, P and S were on average 6 to 7% larger than all-electron PySCF's, by up to 0.6 eV, and some metals' were off by as large a share or more. A small shift whose initial- and final-state parts nearly cancel can be off by a larger one. A member with unlike atoms of an element gives the sort that its note names. Unless the quantity names an element, that atom can be of another element from one member to the next, as the one that binds comes first. Outside metals each face has its own zero, its vacuum level, so a change of binding energy between faces includes that of their potentials, and spectra wouldn't show it as it stands. Members can differ in their site and coverage, and their own records have the known errors."], "members": [{"member": "bare α-Al₂O₃(1-102)", "note": "2p3/2 of Si in C3H9Si, bonded to 3 C, and to O of the surface; counted from free SiMe3Cl's Si bonded to 3 C and Cl; its sort is unchecked against measurements", "r²SCAN": -0.47, "HSE06": -0.51, "PBEsol": -0.51}, {"member": "bare amorphous Al₂O₃", "note": "2p3/2 of Si in C3H9Si, bonded to 3 C, and to O of the surface; counted from free SiMe3Cl's Si bonded to 3 C and Cl; its sort is unchecked against measurements", "r²SCAN": -0.26, "HSE06": -0.27, "PBEsol": -0.32}], "agreement": {"margin": 0.1, "all methods": {"on_each_member's_sign": {"agree": 2, "disagree": 0}, "on_each_pair's_order": {"agree": 1, "disagree": 0}}, "HSE06 against r²SCAN": {"on_each_member's_sign": {"agree": 2, "disagree": 0}, "on_each_pair's_order": {"agree": 1, "disagree": 0}, "mean_difference": -0.025, "mean_absolute_difference_as_percent_of_the_mean_size": 6.8, "mean_absolute_difference_in_changes_between_members_as_percent_of_their_mean_size": 14.3}, "PBEsol against r²SCAN": {"on_each_member's_sign": {"agree": 2, "disagree": 0}, "on_each_pair's_order": {"agree": 1, "disagree": 0}, "mean_difference": -0.05, "mean_absolute_difference_as_percent_of_the_mean_size": 13.7, "mean_absolute_difference_in_changes_between_members_as_percent_of_their_mean_size": 9.5}}}, {"quantity": "Cl 2p3/2 binding energy from the clean face's vacuum level, in eV", "methods_and_checks": ["Plane-wave PAW DFT in VASP 6.6.1, as the difference of total energies with and without a core hole, corrected on a surface for the hole's periodic images. Each functional takes the same structure, which r²SCAN+rVV10 in our DFT code relaxed, mostly from a learned potential's proposal. Each element's binding energies are tied to one measured line, so the functionals' agreement on their size shows little, and it's their changes between members that test them. The runs have a frozen core, and on our test molecules r²SCAN's 2p shifts of Al, Si, P and S were on average 6 to 7% larger than all-electron PySCF's, by up to 0.6 eV, and some metals' were off by as large a share or more. A small shift whose initial- and final-state parts nearly cancel can be off by a larger one. A member with unlike atoms of an element gives the sort that its note names. Unless the quantity names an element, that atom can be of another element from one member to the next, as the one that binds comes first. Outside metals each face has its own zero, its vacuum level, so a change of binding energy between faces includes that of their potentials, and spectra wouldn't show it as it stands. Members can differ in their site and coverage, and their own records have the known errors."], "members": [{"member": "bare α-Al₂O₃(1-102)", "note": "2p3/2 of Cl, bonded to Al of the surface; its sort is unchecked against measurements", "r²SCAN": 203.02, "HSE06": 202.97, "PBEsol": 203.1}, {"member": "bare amorphous Al₂O₃", "note": "2p3/2 of Cl, bonded to Al of the surface; its sort is unchecked against measurements", "r²SCAN": 204.41, "HSE06": 204.4, "PBEsol": 204.41}], "agreement": {"margin": 0.1, "all methods": {"on_each_member's_sign": {"agree": 2, "disagree": 0}, "on_each_pair's_order": {"agree": 1, "disagree": 0}}, "HSE06 against r²SCAN": {"on_each_member's_sign": {"agree": 2, "disagree": 0}, "on_each_pair's_order": {"agree": 1, "disagree": 0}, "mean_difference": -0.03, "mean_absolute_difference_as_percent_of_the_mean_size": 0.0, "mean_absolute_difference_in_changes_between_members_as_percent_of_their_mean_size": 2.9}, "PBEsol against r²SCAN": {"on_each_member's_sign": {"agree": 2, "disagree": 0}, "on_each_pair's_order": {"agree": 1, "disagree": 0}, "mean_difference": 0.04, "mean_absolute_difference_as_percent_of_the_mean_size": 0.0, "mean_absolute_difference_in_changes_between_members_as_percent_of_their_mean_size": 5.8}}}, {"quantity": "shift from free SiMe3Cl's Cl bonded to Si, in eV", "methods_and_checks": ["Plane-wave PAW DFT in VASP 6.6.1, as the difference of total energies with and without a core hole, corrected on a surface for the hole's periodic images. Each functional takes the same structure, which r²SCAN+rVV10 in our DFT code relaxed, mostly from a learned potential's proposal. Each element's binding energies are tied to one measured line, so the functionals' agreement on their size shows little, and it's their changes between members that test them. The runs have a frozen core, and on our test molecules r²SCAN's 2p shifts of Al, Si, P and S were on average 6 to 7% larger than all-electron PySCF's, by up to 0.6 eV, and some metals' were off by as large a share or more. A small shift whose initial- and final-state parts nearly cancel can be off by a larger one. A member with unlike atoms of an element gives the sort that its note names. Unless the quantity names an element, that atom can be of another element from one member to the next, as the one that binds comes first. Outside metals each face has its own zero, its vacuum level, so a change of binding energy between faces includes that of their potentials, and spectra wouldn't show it as it stands. Members can differ in their site and coverage, and their own records have the known errors."], "members": [{"member": "bare α-Al₂O₃(1-102)", "note": "2p3/2 of Cl, bonded to Al of the surface; counted from free SiMe3Cl's Cl bonded to Si; its sort is unchecked against measurements", "r²SCAN": -2.3, "HSE06": -2.33, "PBEsol": -2.22}, {"member": "bare amorphous Al₂O₃", "note": "2p3/2 of Cl, bonded to Al of the surface; counted from free SiMe3Cl's Cl bonded to Si; its sort is unchecked against measurements", "r²SCAN": -0.91, "HSE06": -0.9, "PBEsol": -0.91}], "agreement": {"margin": 0.1, "all methods": {"on_each_member's_sign": {"agree": 2, "disagree": 0}, "on_each_pair's_order": {"agree": 1, "disagree": 0}}, "HSE06 against r²SCAN": {"on_each_member's_sign": {"agree": 2, "disagree": 0}, "on_each_pair's_order": {"agree": 1, "disagree": 0}, "mean_difference": -0.01, "mean_absolute_difference_as_percent_of_the_mean_size": 1.2, "mean_absolute_difference_in_changes_between_members_as_percent_of_their_mean_size": 2.9}, "PBEsol against r²SCAN": {"on_each_member's_sign": {"agree": 2, "disagree": 0}, "on_each_pair's_order": {"agree": 1, "disagree": 0}, "mean_difference": 0.04, "mean_absolute_difference_as_percent_of_the_mean_size": 2.5, "mean_absolute_difference_in_changes_between_members_as_percent_of_their_mean_size": 5.8}}}, {"quantity": "C 1s binding energy from the clean face's vacuum level, in eV", "methods_and_checks": ["Plane-wave PAW DFT in VASP 6.6.1, as the difference of total energies with and without a core hole, corrected on a surface for the hole's periodic images. Each functional takes the same structure, which r²SCAN+rVV10 in our DFT code relaxed, mostly from a learned potential's proposal. Each element's binding energies are tied to one measured line, so the functionals' agreement on their size shows little, and it's their changes between members that test them. The runs have a frozen core, and on our test molecules r²SCAN's 2p shifts of Al, Si, P and S were on average 6 to 7% larger than all-electron PySCF's, by up to 0.6 eV, and some metals' were off by as large a share or more. A small shift whose initial- and final-state parts nearly cancel can be off by a larger one. A member with unlike atoms of an element gives the sort that its note names. Unless the quantity names an element, that atom can be of another element from one member to the next, as the one that binds comes first. Outside metals each face has its own zero, its vacuum level, so a change of binding energy between faces includes that of their potentials, and spectra wouldn't show it as it stands. Members can differ in their site and coverage, and their own records have the known errors."], "members": [{"member": "bare α-Al₂O₃(1-102)", "note": "1s of C in C3H9Si, bonded to 3 H and Si; its sort is unchecked against measurements", "r²SCAN": 289.55, "HSE06": 289.55, "PBEsol": 289.57}, {"member": "bare amorphous Al₂O₃", "note": "1s of C in C3H9Si, bonded to 3 H and Si; its sort is unchecked against measurements", "r²SCAN": 289.63, "HSE06": 289.67, "PBEsol": 289.64}], "agreement": {"margin": 0.1, "all methods": {"on_each_member's_sign": {"agree": 2, "disagree": 0}, "on_each_pair's_order": {"agree": 0, "disagree": 0, "too_close_to_tell": 1}}, "HSE06 against r²SCAN": {"on_each_member's_sign": {"agree": 2, "disagree": 0}, "on_each_pair's_order": {"agree": 0, "disagree": 0, "too_close_to_tell": 1}, "mean_difference": 0.02, "mean_absolute_difference_as_percent_of_the_mean_size": 0.0, "mean_absolute_difference_in_changes_between_members_as_percent_of_their_mean_size": null}, "PBEsol against r²SCAN": {"on_each_member's_sign": {"agree": 2, "disagree": 0}, "on_each_pair's_order": {"agree": 0, "disagree": 0, "too_close_to_tell": 1}, "mean_difference": 0.015, "mean_absolute_difference_as_percent_of_the_mean_size": 0.0, "mean_absolute_difference_in_changes_between_members_as_percent_of_their_mean_size": null}}}, {"quantity": "shift from free SiMe3Cl's C bonded to 3 H and Si, in eV", "methods_and_checks": ["Plane-wave PAW DFT in VASP 6.6.1, as the difference of total energies with and without a core hole, corrected on a surface for the hole's periodic images. Each functional takes the same structure, which r²SCAN+rVV10 in our DFT code relaxed, mostly from a learned potential's proposal. Each element's binding energies are tied to one measured line, so the functionals' agreement on their size shows little, and it's their changes between members that test them. The runs have a frozen core, and on our test molecules r²SCAN's 2p shifts of Al, Si, P and S were on average 6 to 7% larger than all-electron PySCF's, by up to 0.6 eV, and some metals' were off by as large a share or more. A small shift whose initial- and final-state parts nearly cancel can be off by a larger one. A member with unlike atoms of an element gives the sort that its note names. Unless the quantity names an element, that atom can be of another element from one member to the next, as the one that binds comes first. Outside metals each face has its own zero, its vacuum level, so a change of binding energy between faces includes that of their potentials, and spectra wouldn't show it as it stands. Members can differ in their site and coverage, and their own records have the known errors."], "members": [{"member": "bare α-Al₂O₃(1-102)", "note": "1s of C in C3H9Si, bonded to 3 H and Si; counted from free SiMe3Cl's C bonded to 3 H and Si; its sort is unchecked against measurements", "r²SCAN": -0.6, "HSE06": -0.61, "PBEsol": -0.62}, {"member": "bare amorphous Al₂O₃", "note": "1s of C in C3H9Si, bonded to 3 H and Si; counted from free SiMe3Cl's C bonded to 3 H and Si; its sort is unchecked against measurements", "r²SCAN": -0.51, "HSE06": -0.5, "PBEsol": -0.55}], "agreement": {"margin": 0.1, "all methods": {"on_each_member's_sign": {"agree": 2, "disagree": 0}, "on_each_pair's_order": {"agree": 0, "disagree": 0, "too_close_to_tell": 1}}, "HSE06 against r²SCAN": {"on_each_member's_sign": {"agree": 2, "disagree": 0}, "on_each_pair's_order": {"agree": 0, "disagree": 0, "too_close_to_tell": 1}, "mean_difference": 0.0, "mean_absolute_difference_as_percent_of_the_mean_size": 1.8, "mean_absolute_difference_in_changes_between_members_as_percent_of_their_mean_size": null}, "PBEsol against r²SCAN": {"on_each_member's_sign": {"agree": 2, "disagree": 0}, "on_each_pair's_order": {"agree": 0, "disagree": 0, "too_close_to_tell": 1}, "mean_difference": -0.03, "mean_absolute_difference_as_percent_of_the_mean_size": 5.4, "mean_absolute_difference_in_changes_between_members_as_percent_of_their_mean_size": null}}}, {"quantity": "shift from the substrate's own line, of a surface atom that the species has changed, in eV", "methods_and_checks": ["Plane-wave PAW DFT in VASP 6.6.1, as the difference of total energies with and without a core hole, corrected on a surface for the hole's periodic images. Each functional takes the same structure, which r²SCAN+rVV10 in our DFT code relaxed, mostly from a learned potential's proposal. Each element's binding energies are tied to one measured line, so the functionals' agreement on their size shows little, and it's their changes between members that test them. The runs have a frozen core, and on our test molecules r²SCAN's 2p shifts of Al, Si, P and S were on average 6 to 7% larger than all-electron PySCF's, by up to 0.6 eV, and some metals' were off by as large a share or more. A small shift whose initial- and final-state parts nearly cancel can be off by a larger one. A member with unlike atoms of an element gives the sort that its note names. Unless the quantity names an element, that atom can be of another element from one member to the next, as the one that binds comes first. Outside metals each face has its own zero, its vacuum level, so a change of binding energy between faces includes that of their potentials, and spectra wouldn't show it as it stands. Members can differ in their site and coverage, and their own records have the known errors."], "members": [{"member": "bare α-Al₂O₃(1-102)", "note": "2p3/2 of surface Al bonded to 5 O, and to Cl of the species; its sort is unchecked against measurements", "r²SCAN": -0.06, "HSE06": -0.02, "PBEsol": -0.06}, {"member": "bare amorphous Al₂O₃", "note": "1s of surface O bonded to 2 Al, and to Si of the species; its sort is unchecked against measurements", "r²SCAN": 0.87, "HSE06": 0.87, "PBEsol": 0.84}], "agreement": {"margin": 0.1, "all methods": {"on_each_member's_sign": {"agree": 1, "disagree": 0, "too_close_to_tell": 1}, "on_each_pair's_order": {"agree": 1, "disagree": 0}}, "HSE06 against r²SCAN": {"on_each_member's_sign": {"agree": 1, "disagree": 0, "too_close_to_tell": 1}, "on_each_pair's_order": {"agree": 1, "disagree": 0}, "mean_difference": 0.02, "mean_absolute_difference_as_percent_of_the_mean_size": 4.3, "mean_absolute_difference_in_changes_between_members_as_percent_of_their_mean_size": 4.3}, "PBEsol against r²SCAN": {"on_each_member's_sign": {"agree": 1, "disagree": 0, "too_close_to_tell": 1}, "on_each_pair's_order": {"agree": 1, "disagree": 0}, "mean_difference": -0.015, "mean_absolute_difference_as_percent_of_the_mean_size": 3.2, "mean_absolute_difference_in_changes_between_members_as_percent_of_their_mean_size": 3.2}}}]}